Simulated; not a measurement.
{"formula": "YF3", "space_group": "P6_3/m", "property": "elastic stiffness", "method": {"name": "r²SCAN, from the stresses under strains of about 1% with the atoms relaxed, at 0 K", "program": "dft", "known_error": "In our tests of r²SCAN on semiconductors and insulators without moments, the bulk modulus was typically 6% from the measured one (167 crystals), and the shear modulus 4%, mostly too high (57)."}, "notes": ["The constants are the independent ones, in Voigt's notation, with x along a and y in the plane of a and b.", "The first three moduli are a polycrystal's, as Hill's means of Reuss's and Voigt's bounds, and they give the sound speeds and the Debye temperature. The hydrostatic bulk modulus is a single crystal's, in the limit of zero pressure. The minimum conductivity is Cahill's estimate of what vibrations alone would carry in the same solid fully disordered, at high temperature, and isn't the crystal's.", "An elastically stable crystal can still have unstable vibrations.", "The remaining notes are on the crystal's structure and ground state.", "The gap of a halide in r²SCAN is typically 25 to 35% too narrow, by our tests."], "structure": {"cell": {"a": 5.872, "c": 3.576}, "sites": [["Y", "2c", "1/3", "2/3", 0.25], ["F", "6h", 0.4053, 0.0855, 0.25]], "relaxed_in": "r²SCAN", "starting_structure": "a calculated one from the Open Quantum Materials Database"}, "values": {"bulk_modulus_GPa": 76.0, "shear_modulus_GPa": 38.0, "young_modulus_GPa": 97.8, "poisson_ratio": 0.29, "elastically_stable": true, "elastic_constants_GPa": {"C11": 101, "C12": 54.6, "C13": 52.4, "C33": 186, "C44": 53.9}, "density_g_per_cm3": 4.54, "hydrostatic_bulk_modulus_GPa": 73.6, "bulk_modulus_bounds_GPa": [73.6, 78.5], "shear_modulus_bounds_GPa": [34.7, 41.4], "universal_anisotropy_index": 1.0, "bulk_over_shear_modulus": 2.0, "young_moduli_along_x_y_z_GPa": [67.4, 67.4, 151], "linear_compressibilities_along_x_y_z_per_TPa": [5.72, 5.72, 2.15], "longitudinal_sound_speed_km_per_s": 5.28, "transverse_sound_speed_km_per_s": 2.89, "mean_sound_speed_km_per_s": 3.23, "debye_temperature_K": 405, "minimum_lattice_thermal_conductivity_W_per_m_K": 1.1}, "measured": ["Measured on YF3 (orthorhombic YF3 type, Pnma): density 5.069 g/cm³ (X-ray density, X-ray diffraction).", "Measured on YF3 (Pnma): density 5.069 g/cm³."], "ground_state": {"method": "r²SCAN", "program": "dft", "energy_above_hull_meV_per_atom": 18, "magnetic_order": "none"}, "notes_on_the_results": {"notes": ["The remaining notes are on the crystal's structure and ground state.", "The crystal lies 18 meV per atom above another structure of this formula, a measured one (COD 4124705) in space group Pnma."]}, "run_times": {"this_property": ["r²SCAN relaxation in a fixed cell for the elastic constants, 2 runs (8 atoms, 200 k-points, 3 steps): 8 to 11 s each on 4 vCPUs (AMD EPYC).", "r²SCAN relaxation in a fixed cell for the elastic constants, 2 runs (8 atoms, 200 k-points, 4 steps): 11 to 14 s each on 16 vCPUs (AMD EPYC).", "Together these used 7.9 vCPU-minutes."]}}